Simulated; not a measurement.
{"formula": "CaMg2Au2In2", "space_group": "R-3m", "property": "optical response and colour of a metal", "method": {"name": "r²SCAN", "program": "dft", "known_error": "In our tests on 21 metals, its reflectance near 633 nm missed the measured one by 4 percentage points in the median, but by 19 to 28 in copper, TiN and AuAl₂, and in an earlier test by 38 in VN."}, "notes": ["The spectrum is that of independent particles, without local fields or spin–orbit coupling. The free electrons' damping isn't calculated, but taken as 0.1 eV. The transitions between bands are smeared by 0.1 eV, and their lifetimes, which would smooth peaks and dips, are left out.", "A reflectance is a flat surface's at normal incidence, and the colour is that of its mirror reflection in daylight. They and ε are means over polarisations. The film is free-standing and has that mean ε, and the sunlight is AM1.5G. The sphere is far smaller than the wavelength, and a value for a range is a mean over photon energy. The dip is the lowest clear local minimum from 390 to 750 nm, and its place is only rough.", "r²SCAN puts the filled d bands of Au too high, so any transitions from them begin too low, in a true metal by some tenths of an eV.", "The lowest plasmon is taken as the first energy at which ε₁ rises through zero with an ε₂ under 2, or under 5 if that zero is sharp. The strongest peak of energy loss can lie far higher. Over 8 eV ε₁ often grazes zero, so the plasmon can be many eV wide, and another zero could have counted. Its energy hasn't been tested against measurement."], "structure": {"cell": {"a": 4.713, "c": 24.775}, "sites": [["Ca", "3a", 0, 0, 0], ["Mg", "6c", 0, 0, 0.1345], ["Au", "6c", 0, 0, 0.2449], ["In", "6c", 0, 0, 0.4086]], "relaxed_in": "r²SCAN", "starting_structure": "a calculated one from the Alexandria database"}, "values": {"unscreened_plasma_energy_of_free_electrons_eV": 5.64, "least_unscreened_plasma_energy_over_polarisations_eV": 5.25, "polarisation_of_plasmon_and_onset": "none, as they are those of the mean ε", "lowest_plasmon_eV": 10.5, "interband_onset_eV": null, "reflectance_percent": {"450 nm": 50, "550 nm": 44, "633 nm": 61, "650 nm": 64}, "permittivity_at_633_nm": {"ε1": -7.1, "ε2": 8.7}, "dip_in_reflectance": {"wavelength_nm": 540, "reflectance_percent": 44}, "interband_ε2": {"0.5 eV": 62, "0.75 eV": 51, "1 eV": 26, "1.25 eV": 19, "1.5 eV": 12, "2 eV": 8.0, "3 eV": 12, "5 eV": 5.0}, "plasmonic_quality_−ε1/ε2_at_633_nm": 0.82, "colour_CIELAB": {"L*": 76, "a*": 10, "b*": 0, "C*": 10}, "sunlight_absorbed_by_an_opaque_piece_percent": 33, "daylight_through_a_10_nm_film_percent": 43, "width_of_hyperbolic_range_eV": 0.0, "absorption_of_a_small_sphere_in_water_um2_per_um3": {"400 to 700 nm": 26, "700 to 1350 nm": 5.0}, "mean_interband_ε2_from_800_to_2500_nm": 33}, "ground_state": {"method": "r²SCAN", "program": "dft", "energy_above_hull_meV_per_atom": 73, "magnetic_order": "none"}, "notes_on_the_results": {"notes": ["The free electrons' plasma energy is 5.64 eV (5.8 across c and 5.3 along c). With the transitions between bands, the lowest plasmon lies at 10.50 eV, where the mean ε₁ rises through zero and ε₂, with the free electrons' part, is 1.0.", "Up to 8 eV, the mean ε₂ of the transitions between bands has a local peak of 13 at 2.8 eV. It is already over 1 at 0.3 eV, the lowest energy that is looked at, so no onset is given. A clear window, in which it stays under 1 just above the plasmon, is looked for only where the plasmon lies under 5 eV.", "At 633 nm, by axis, ε is −8.3 + 9.0i across c and −4.6 + 8.0i along c. Depending on the polarisation, it reflects 65% across c and 54% along c, a contrast of 11 points.", "Between 0.5 and 5 eV, a small sphere of it in water absorbs with its most prominent peak at 2.16 eV, where its cross-section for each volume is 29 μm² per μm³ and ε is −2.8 + 7.4i for the polarisation that absorbs most. By 5 eV that cross-section has risen further, to 107. The sphere's plasmon needs ε₁ near −3.5 and a small ε₂.", "From 3.53 eV to 4.25 eV, ε₁ is negative for one polarisation and positive for another, and that is the widest of several such stretches. But to count as hyperbolic it has to be larger in size than ε₂ in both, and no such range is 0.05 eV wide. Within that stretch it comes nearest at 3.96 eV, where ε is −5.3 + 7.3i across c and 0.45 + 6.0i along c."]}, "run_times": {"this_property": ["r²SCAN single point with independent-particle optics (7 atoms, 400 k-points, 99 bands, k·p interpolation between the k-points): 34 s on 4 vCPUs (AMD EPYC)."]}}